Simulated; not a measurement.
{"formula": "AgMgPt2O6", "space_group": "Cmmm", "property": "infrared spectrum", "method": {"name": "r²SCAN, from the harmonic vibrations at Γ and the Born charges, with those charges from Berry phases, and with the electronic permittivity in HSE06", "program": "dft", "known_error": "In our tests of r²SCAN on 200 measured infrared and Raman lines of 41 crystals, half of the frequencies were within 1.6% and nine in ten within 7%, soft ones worst, but no intensity was compared with a measurement; none of those tests was on a magnet."}, "notes": ["In our tests HSE06's electronic permittivity was 5% below the measured one in MnO, and 7 to 25% below PBEsol+U's in four oxides.", "By symmetry, the optical modes are 3Ag + 3B1g + B2g + 2B3g, seen in Raman spectra alone; 4B1u + 6B2u + 6B3u, seen in infrared spectra alone; and 2Au, seen in neither.", "Only a few kinds of bond are examined in naming a mode's motion, so it may also stretch others.", "The lines are at their harmonic, transverse frequencies. Stability away from Γ wasn't calculated. Intensities are areas, averaged over directions and for a mole of the formula as it's written. A relative one has the largest as 100, and is null where symmetry forbids the line. Brackets give the direction of the field that is absorbed. Only the main shares of the kinetic energy are given.", "The values leave out spin–orbit coupling.", "The remaining notes are on the crystal's structure and ground state.", "r²SCAN can choose the wrong magnetic order, or give one to a crystal that really has none."], "caution": "The crystal's structure or ground state is in some doubt; see the notes after the results.", "structure": {"cell": {"a": 7.218, "b": 10.057, "c": 3.171}, "sites": [["Ag", "2a", 0, 0, 0], ["Mg", "2b", 0.5, 0, 0], ["Pt", "4f", 0.25, 0.25, 0.5], ["O", "4j", 0, 0.3477, 0.5], ["O", "8p", 0.2221, 0.1292, 0]], "relaxed_in": "r²SCAN", "starting_structure": "a calculated one, made by putting other elements into a structure from the Materials Project or the Crystallography Open Database and relaxing it with the learned potential PET-OMat"}, "values": {"infrared_active_lines": 16, "strongest_line_cm-1": 565, "its_intensity_km_per_mol": 1868, "total_intensity_km_per_mol": 4751, "highest_polar_longitudinal_frequency_cm-1": 703, "lines": [{"frequency_cm-1": 103, "symmetry": "B1u (∥ c)", "relative_intensity": 0, "raman_active": false, "kinetic_energy": "Ag 82%"}, {"frequency_cm-1": 111, "symmetry": "Au", "relative_intensity": null, "raman_active": false, "kinetic_energy": "Pt 87%"}, {"frequency_cm-1": 129, "symmetry": "B2u (∥ b)", "relative_intensity": 2, "raman_active": false, "kinetic_energy": "Pt 52%, Ag 26%, Mg 15%"}, {"frequency_cm-1": 137, "symmetry": "B3u (∥ a)", "relative_intensity": 2, "raman_active": false, "kinetic_energy": "Pt 77%"}, {"frequency_cm-1": 166, "symmetry": "B3u (∥ a)", "relative_intensity": 6, "raman_active": false, "kinetic_energy": "Mg 79%"}, {"frequency_cm-1": 211, "symmetry": "B1u (∥ c)", "relative_intensity": 3, "raman_active": false, "kinetic_energy": "Mg 87%"}, {"frequency_cm-1": 226, "symmetry": "B3u (∥ a)", "relative_intensity": 0, "raman_active": false, "kinetic_energy": "Ag 56%, Pt 26%"}, {"frequency_cm-1": 230, "symmetry": "B2u (∥ b)", "relative_intensity": 17, "raman_active": false, "kinetic_energy": "Ag 47%, Pt 32%, Mg 17%"}, {"frequency_cm-1": 240, "symmetry": "B2u (∥ b)", "relative_intensity": 6, "raman_active": false, "kinetic_energy": "Mg 61%, Pt 28%"}, {"frequency_cm-1": 278, "symmetry": "B1g", "relative_intensity": null, "raman_active": true, "kinetic_energy": "O 100%"}, {"frequency_cm-1": 307, "symmetry": "B3g", "relative_intensity": null, "raman_active": true, "kinetic_energy": "O 100%"}, {"frequency_cm-1": 327, "symmetry": "Ag", "relative_intensity": null, "raman_active": true, "kinetic_energy": "O 100%"}, {"frequency_cm-1": 386, "symmetry": "B1u (∥ c)", "relative_intensity": 11, "raman_active": false, "kinetic_energy": "O 88%"}, {"frequency_cm-1": 406, "symmetry": "B2u (∥ b)", "relative_intensity": 0, "raman_active": false, "kinetic_energy": "O 94%"}, {"frequency_cm-1": 466, "symmetry": "Ag", "relative_intensity": null, "raman_active": true, "kinetic_energy": "O 100%"}, {"frequency_cm-1": 467, "symmetry": "B3u (∥ a)", "relative_intensity": 11, "raman_active": false, "kinetic_energy": "O 79%"}, {"frequency_cm-1": 520, "symmetry": "B2u (∥ b)", "relative_intensity": 14, "raman_active": false, "kinetic_energy": "O 83%, Pt 16%"}, {"frequency_cm-1": 535, "symmetry": "Au", "relative_intensity": null, "raman_active": false, "kinetic_energy": "O 87%", "motion": "stretches Pt–O"}, {"frequency_cm-1": 563, "symmetry": "B3g", "relative_intensity": null, "raman_active": true, "kinetic_energy": "O 100%", "motion": "stretches Pt–O"}, {"frequency_cm-1": 565, "symmetry": "B1u (∥ c)", "relative_intensity": 100, "raman_active": false, "kinetic_energy": "O 89%", "motion": "stretches Pt–O"}, {"frequency_cm-1": 574, "symmetry": "B2g", "relative_intensity": null, "raman_active": true, "kinetic_energy": "O 100%", "motion": "stretches Pt–O"}, {"frequency_cm-1": 603, "symmetry": "B3u (∥ a)", "relative_intensity": 52, "raman_active": false, "kinetic_energy": "O 96%", "motion": "stretches Pt–O"}, {"frequency_cm-1": 606, "symmetry": "B1g", "relative_intensity": null, "raman_active": true, "kinetic_energy": "O 100%", "motion": "stretches Pt–O"}, {"frequency_cm-1": 637, "symmetry": "B1g", "relative_intensity": null, "raman_active": true, "kinetic_energy": "O 100%", "motion": "stretches Pt–O"}, {"frequency_cm-1": 657, "symmetry": "B2u (∥ b)", "relative_intensity": 27, "raman_active": false, "kinetic_energy": "O 91%", "motion": "stretches Ag–O and Pt–O"}, {"frequency_cm-1": 676, "symmetry": "Ag", "relative_intensity": null, "raman_active": true, "kinetic_energy": "O 100%", "motion": "stretches Pt–O and Ag–O"}, {"frequency_cm-1": 697, "symmetry": "B3u (∥ a)", "relative_intensity": 4, "raman_active": false, "kinetic_energy": "O 91%", "motion": "stretches Ag–O and Pt–O"}]}, "ground_state": {"method": "r²SCAN", "program": "dft", "energy_above_hull_meV_per_atom": 40, "magnetic_order": "antiferromagnetic"}, "notes_on_the_results": {"notes": ["The Born charges, as means over directions and each element's atoms, are 2.05 for Ag, 2.22 for Mg, 2.56 for Pt and −1.57 for O. A line's dipole needn't follow from the mean Born charges, since their principal values run from 0.45 to 3.30 for Ag, from 1.87 to 2.79 for Mg, from −0.40 to 4.83 for Pt and from −2.90 to −0.36 for O.", "The remaining notes are on the crystal's structure and ground state.", "Without a U, the gap in r²SCAN of a compound with moments on an open d shell can be several times too narrow."]}, "run_times": {"this_property": ["r²SCAN finite-difference Γ-point phonons with their ground state (20 atoms, 192 k-points, spin-polarised): 14 min on 16 vCPUs (Intel Xeon).", "r²SCAN single point with Berry-phase polarisation, 14 runs (20 atoms, 6×6×6 k-mesh, spin-polarised): 20 to 65 s each on 16 vCPUs, summing to 8.7 min.", "HSE06 single point (20 atoms, 45 k-points, spin-polarised): 50 s on 16 vCPUs (Intel Xeon).", "HSE06 DFPT permittivity and Born charges with their ground state (20 atoms, 45 k-points, further k-points of its own for the field's response, spin-polarised): 4.5 min on 32 vCPUs (AMD EPYC).", "Together these used 8.6 vCPU-hours."]}}